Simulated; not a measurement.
{"series": "Core levels after adsorption of the compounds MCl4 on bare NiAl(110)", "what_changes": "the central atom M", "about": "These values are gathered from the members' own records, and the series may have further members that aren't given here. A pair of members is compared in the methods that have both. The methods disagree on it if two put it in opposite orders, each by more than any stated margin, and it's otherwise too close to tell if one is within that margin. Signs are counted likewise. A percentage is null where the mean size is within the margin. Agreement between methods doesn't show that they're right.", "quantities": [{"quantity": "shift of the named atom's line from the free molecule's, in eV", "methods_and_checks": ["Plane-wave PAW DFT in VASP 6.6.1, as the difference of total energies with and without a core hole, corrected on a surface for the hole's periodic images. Each functional takes the same structure, which r²SCAN+rVV10 in our DFT code relaxed, mostly from a learned potential's proposal. Each element's binding energies are tied to one measured line, so the functionals' agreement on their size shows little, and it's their changes between members that test them. The runs have a frozen core, and on our test molecules r²SCAN's 2p shifts of Al, Si, P and S were on average 6 to 7% larger than all-electron PySCF's, by up to 0.6 eV, and some metals' were off by as large a share or more. A small shift whose initial- and final-state parts nearly cancel can be off by a larger one. A member with unlike atoms of an element gives the sort that its note names. Unless the quantity names an element, that atom can be of another element from one member to the next, as the one that binds comes first. Outside metals each face has its own zero, its vacuum level, so a change of binding energy between faces includes that of their potentials, and spectra wouldn't show it as it stands. Members can differ in their site and coverage, and their own records have the known errors."], "members": [{"member": "TiCl4", "note": "2p3/2 of Ti in TiCl4, bonded to 4 Cl, and to Ni of the surface; counted from free TiCl4's Ti bonded to 4 Cl; its own record has a doubt; its sort is unchecked against measurements. The runs have no spin, and for such a Ti cases with and without spin compare poorly.", "RPBE": -4.97, "PBEsol": -4.76}, {"member": "ZrCl4", "note": "3d5/2 of Zr in ZrCl4, bonded to 4 Cl, and to Ni of the surface; counted from free ZrCl4's Zr bonded to 4 Cl; its sort is unchecked against measurements", "r²SCAN": -3.89, "RPBE": -3.91, "PBEsol": -3.74}, {"member": "SnCl4", "note": "3d5/2 of Sn in SnCl4, bonded to Ni of the surface; counted from free SnCl4's Sn bonded to 4 Cl; its own record has a doubt; its sort is unchecked against measurements", "r²SCAN": -4.51, "RPBE": -4.47, "PBEsol": -4.34}, {"member": "HfCl4", "note": "4f7/2 of Hf in HfCl4, bonded to 4 Cl, and to Ni of the surface; counted from free HfCl4's Hf bonded to 4 Cl; its sort is unchecked against measurements", "r²SCAN": -3.44, "RPBE": -3.45, "PBEsol": -3.31}]}, {"quantity": "Cl 2p3/2 binding energy from the Fermi level, in eV", "methods_and_checks": ["Plane-wave PAW DFT in VASP 6.6.1, as the difference of total energies with and without a core hole, corrected on a surface for the hole's periodic images. Each functional takes the same structure, which r²SCAN+rVV10 in our DFT code relaxed, mostly from a learned potential's proposal. Each element's binding energies are tied to one measured line, so the functionals' agreement on their size shows little, and it's their changes between members that test them. The runs have a frozen core, and on our test molecules r²SCAN's 2p shifts of Al, Si, P and S were on average 6 to 7% larger than all-electron PySCF's, by up to 0.6 eV, and some metals' were off by as large a share or more. A small shift whose initial- and final-state parts nearly cancel can be off by a larger one. A member with unlike atoms of an element gives the sort that its note names. Unless the quantity names an element, that atom can be of another element from one member to the next, as the one that binds comes first. Outside metals each face has its own zero, its vacuum level, so a change of binding energy between faces includes that of their potentials, and spectra wouldn't show it as it stands. Members can differ in their site and coverage, and their own records have the known errors."], "members": [{"member": "TiCl4", "note": "2p3/2 of Cl in TiCl4, bonded to Ti, and to Al of the surface; its sort is unchecked against measurements", "r²SCAN": 198.75, "RPBE": 198.75, "PBEsol": 198.79}, {"member": "ZrCl4", "note": "2p3/2 of Cl in ZrCl4, bonded to Zr, and to Al of the surface; its sort is unchecked against measurements", "r²SCAN": 198.75, "RPBE": 198.75, "PBEsol": 198.79}, {"member": "SnCl4", "note": "2p3/2 of Cl in SnCl4, bonded to Al of the surface; its own record has a doubt; its sort is unchecked against measurements", "r²SCAN": 198.06, "RPBE": 198.13, "PBEsol": 198.16}, {"member": "HfCl4", "note": "2p3/2 of Cl in HfCl4, bonded to Hf, and to Al of the surface; its sort is unchecked against measurements", "r²SCAN": 198.78, "RPBE": 198.8, "PBEsol": 198.82}], "agreement": {"margin": 0.1, "all methods": {"on_each_member's_sign": {"agree": 4, "disagree": 0}, "on_each_pair's_order": {"agree": 3, "disagree": 0, "too_close_to_tell": 3}}, "RPBE against r²SCAN": {"on_each_member's_sign": {"agree": 4, "disagree": 0}, "on_each_pair's_order": {"agree": 3, "disagree": 0, "too_close_to_tell": 3}, "mean_difference": 0.0225, "mean_absolute_difference_as_percent_of_the_mean_size": 0.0, "mean_absolute_difference_in_changes_between_members_as_percent_of_their_mean_size": 10.6}, "PBEsol against r²SCAN": {"on_each_member's_sign": {"agree": 4, "disagree": 0}, "on_each_pair's_order": {"agree": 3, "disagree": 0, "too_close_to_tell": 3}, "mean_difference": 0.055, "mean_absolute_difference_as_percent_of_the_mean_size": 0.0, "mean_absolute_difference_in_changes_between_members_as_percent_of_their_mean_size": 8.3}}}, {"quantity": "shift from the substrate's own line, of a surface atom that the species has changed, in eV", "methods_and_checks": ["Plane-wave PAW DFT in VASP 6.6.1, as the difference of total energies with and without a core hole, corrected on a surface for the hole's periodic images. Each functional takes the same structure, which r²SCAN+rVV10 in our DFT code relaxed, mostly from a learned potential's proposal. Each element's binding energies are tied to one measured line, so the functionals' agreement on their size shows little, and it's their changes between members that test them. The runs have a frozen core, and on our test molecules r²SCAN's 2p shifts of Al, Si, P and S were on average 6 to 7% larger than all-electron PySCF's, by up to 0.6 eV, and some metals' were off by as large a share or more. A small shift whose initial- and final-state parts nearly cancel can be off by a larger one. A member with unlike atoms of an element gives the sort that its note names. Unless the quantity names an element, that atom can be of another element from one member to the next, as the one that binds comes first. Outside metals each face has its own zero, its vacuum level, so a change of binding energy between faces includes that of their potentials, and spectra wouldn't show it as it stands. Members can differ in their site and coverage, and their own records have the known errors."], "members": [{"member": "TiCl4", "note": "2p3/2 of surface Ni bonded to 6 Al and 4 Ni, and to Ti of the species; its sort is unchecked against measurements", "r²SCAN": 0.63, "RPBE": 0.55, "PBEsol": 0.53}, {"member": "ZrCl4", "note": "2p3/2 of surface Ni bonded to 6 Al and 4 Ni, and to Zr of the species; its sort is unchecked against measurements", "r²SCAN": 0.66, "RPBE": 0.58, "PBEsol": 0.56}, {"member": "SnCl4", "note": "2p3/2 of surface Ni bonded to 6 Al and 4 Ni, and to Sn of the species; its own record has a doubt; its sort is unchecked against measurements", "r²SCAN": 0.18, "RPBE": 0.14, "PBEsol": 0.12}, {"member": "HfCl4", "note": "2p3/2 of surface Ni bonded to 6 Al and 4 Ni, and to Hf of the species; its sort is unchecked against measurements", "r²SCAN": 0.66, "RPBE": 0.59, "PBEsol": 0.57}], "agreement": {"margin": 0.1, "all methods": {"on_each_member's_sign": {"agree": 4, "disagree": 0}, "on_each_pair's_order": {"agree": 3, "disagree": 0, "too_close_to_tell": 3}}, "RPBE against r²SCAN": {"on_each_member's_sign": {"agree": 4, "disagree": 0}, "on_each_pair's_order": {"agree": 3, "disagree": 0, "too_close_to_tell": 3}, "mean_difference": -0.0675, "mean_absolute_difference_as_percent_of_the_mean_size": 12.7, "mean_absolute_difference_in_changes_between_members_as_percent_of_their_mean_size": 8.8}, "PBEsol against r²SCAN": {"on_each_member's_sign": {"agree": 4, "disagree": 0}, "on_each_pair's_order": {"agree": 3, "disagree": 0, "too_close_to_tell": 3}, "mean_difference": -0.0875, "mean_absolute_difference_as_percent_of_the_mean_size": 16.4, "mean_absolute_difference_in_changes_between_members_as_percent_of_their_mean_size": 8.8}}}]}